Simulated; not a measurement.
{"formula": "Ca2HoTaO6", "space_group": "P2_1/c", "property": "band gap under pressure", "method": {"name": "r²SCAN, from cells of slightly less and more volume with the shape and atoms relaxed, at 0 K", "program": "our DFT code", "known_error": "In our tests of r²SCAN on nine mostly stiff crystals without moments, the gap's dE/d ln V was on average 1.0 eV from the measured one and its dE/dP 7 meV per GPa, though a soft crystal's error per GPa can be many times that; none of those tests used our PAW files with 4f in the core."}, "notes": ["With 4f held in the core, the band edges are those of the other electrons, and the real crystal may have a 4f level between them.", "The slopes leave out spin–orbit coupling, which can change them.", "The remaining notes are on the crystal's structure and ground state.", "Ho is calculated as trivalent, with its 4f electrons held in the core, so their moment and levels are left out. Its PAW file is pslibrary's, regenerated with an added f projector that was set by agreement with VASP.", "The gap in r²SCAN is usually too narrow, but the 4f levels that are left out, above all Pr's and Tb's, can really lie inside a wide gap, and make the real one narrower still.", "The ground state's values with spin–orbit coupling are our DFT code's without it, plus the changes that VASP finds in r²SCAN, since our DFT code can't add it with our PAW files that hold 4f electrons in the core."], "caution": "The crystal's structure or ground state is in some doubt; see the notes after the results.", "structure": {"cell": {"a": 5.575, "b": 5.8, "c": 9.77, "beta": 124.72}, "sites": [["Ca", "4e", 0.2617, 0.0538, 0.7469], ["Ho", "2a", 0, 0, 0], ["Ta", "2d", 0.5, 0, 0.5], ["O", "4e", 0.1541, 0.0468, 0.2659], ["O", "4e", 0.2649, 0.6847, 0.0544], ["O", "4e", 0.3849, 0.2145, 0.0646]], "relaxed_in": "r²SCAN", "starting_structure": "a calculated one from the Materials Project"}, "values": {"gap_slope_with_pressure_meV_per_GPa": 11.5, "gap_slope_with_log_volume_eV": -1.79, "least_direct_gap_slope_with_log_volume_eV": -1.59, "hydrostatic_bulk_modulus_GPa": 157}, "ground_state": {"method": "r²SCAN", "program": "our DFT code", "energy_above_hull_meV_per_atom": 0, "band_gap_eV": 4.61, "band_gap_with_spin_orbit_eV": 4.53, "magnetic_order_without_4f_moments": "none"}, "notes_on_the_results": {"notes": ["With 2% less and more volume (steps of 0.02 in ln V), and the shape and atoms relaxed, the pressure changes by +3.26 and −3.00 GPa, which is a bulk modulus of 157 GPa. Each 1% of volume changes a by 0.36%, b by 0.27% and c by 0.35%, and the angles too.", "The r²SCAN gap changes by +35 meV when squeezed and by −37 meV when stretched, so dE/d ln V is −1.79 eV and dE/dP is 11.5 meV per GPa.", "The least direct gap changes by +31 meV when squeezed and by −33 meV when stretched, so its dE/d ln V is −1.59 eV and its dE/dP is 10.1 meV per GPa.", "The remaining notes are on the crystal's structure and ground state.", "Learned potentials relaxed some other structures of this formula and put them higher, and DFT didn't calculate them, so one may still be lower."]}, "run_times": {"this_property": ["Our DFT code, r²SCAN relaxation in a fixed cell, 7 runs (20 atoms, 150 k-points): from 14 s (1 step) to 32 s (4 steps) on 16 vCPUs (AMD EPYC), summing to 2.8 min.", "Our DFT code, r²SCAN single point with band energies, 3 runs (20 atoms, 36 k-points): from 11 s (bands at 62 k-points) to 17 s (bands at 59 k-points) on 16 vCPUs (AMD EPYC), summing to 40 s.", "Together these used 55 vCPU-minutes."]}}